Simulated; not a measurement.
{"formula": "YPdSn2", "space_group": "P4/nmm", "property": "Mössbauer parameters", "of": {"nucleus": "119Sn"}, "method": {"name": "r²SCAN", "program": "dft", "known_error": "In our tests its isomer shifts missed 27 measured ones by 0.12 mm/s on average, and its splittings were typically a quarter off, and too large for tin(II)."}, "notes": ["The parameters are for atoms at rest. Velocities are for the γ ray of 23.87 keV. The splitting has the sign of eQVzz, for the excited level's tabulated quadrupole moment Q of −132 mb (Stone, IAEA, INDC(NDS)-0833, 2021). A site's number counts its element's sites in the structure's order.", "The isomer shift is against CaSnO₃ or SnO₂, from the density at the nucleus by a straight line that is fitted to the measured shifts of 27 sites. How well it ranks similar crystals hasn't been tested.", "Spin–orbit coupling is left out, which can move the gradients at and beside Sn. In our tests it moved some heavy elements' by next to nothing, and Bi's in Bi₂Se₃ by over half."], "caution": "The crystal's structure or ground state is in some doubt; see the notes after the results.", "values": {"sites": {"Sn1": {"isomer_shift_mm_per_s": 1.82, "quadrupole_splitting_mm_per_s": 1.44, "Vzz_1e21_V_per_m2": -17.3, "asymmetry": 0, "Vzz_axis": "along c"}, "Sn2": {"isomer_shift_mm_per_s": 2.11, "quadrupole_splitting_mm_per_s": 2.42, "Vzz_1e21_V_per_m2": -29.2, "asymmetry": 0, "Vzz_axis": "along c (towards a neighbouring Pd)"}}, "mean_isomer_shift_mm_per_s": 1.97}, "structure": {"origin_choice": 2, "cell": {"a": 4.334, "c": 9.971}, "sites": [["Y", "2c", 0.25, 0.25, 0.255], ["Pd", "2c", 0.25, 0.25, 0.8223], ["Sn", "2a", 0.75, 0.25, 0], ["Sn", "2c", 0.25, 0.25, 0.5577]], "relaxed_in": "r²SCAN", "starting_structure": "a calculated one from the Alexandria database"}, "ground_state": {"method": "r²SCAN", "program": "dft", "energy_above_hull_meV_per_atom": 42, "magnetic_order": "none"}, "notes_on_the_results": {"notes": ["By Löwdin's projections, Sn1's valence shell holds 1.35 s and 2.90 p electrons, of which the p orbital along the axis of Vzz holds 1.17 electrons, and the two across it 0.86 each on average; Sn2's valence shell holds 1.46 s and 2.78 p electrons, of which the p orbital along the axis of Vzz holds 1.15 electrons, and the two across it 0.81 each on average. These counts move charge from anions to cations, so they compare only between sites with like neighbours, and to about 0.03 electron. In our tests such counts followed large changes of a gradient, but not always those of about 10%. In a few test crystals an s electron was worth about +3.6 mm/s of shift, and a p electron −0.4.", "The remaining notes are on the crystal's structure and ground state.", "The crystal lies 42 meV per atom above another structure of this formula, one from Alexandria in space group Pnma."]}, "run_times": {"this_property": ["r²SCAN single point with electric field gradients (8 atoms, 2,250 k-points): 23 s on 16 vCPUs (Intel Xeon).", "r²SCAN single point with electric field gradients (8 atoms, 968 k-points): 31 s on 4 vCPUs (Intel Xeon).", "r²SCAN single point (8 atoms, 486 k-points): 33 s on 4 vCPUs (Intel Xeon).", "Together these used 10 vCPU-minutes."]}}